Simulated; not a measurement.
{"formula": "Fr2Au2Tl", "space_group": "C2/c", "property": "electric field gradients and quadrupole couplings", "method": {"name": "r²SCAN", "program": "dft", "known_error": "These runs use's own PAW data, which differ from the ground state's."}, "notes": ["The gradients are for atoms at rest. Vzz is the tensor's principal value of largest size. A coupling is the size of eQVzz/h, for the isotope's tabulated quadrupole moment Q (Stone, IAEA, INDC(NDS)-0833, 2021).", "Spin–orbit coupling is left out, which can move the gradients at and beside Au and Tl. In our tests it moved some heavy elements' by next to nothing, and Bi's in Bi₂Se₃ by over half.", "We haven't compared a gradient at Fr and Tl with measurement, so the known error doesn't cover it.", "The remaining notes are on the crystal's structure and ground state.", "Nearly all the compounds of Fr from which the hull is built are copies of like elements' compounds, so a missing competing phase is likelier than usual."], "caution": "Some of these results are doubtful; see the notes after them.", "values": {"sites": {"Fr": {"Vzz_1e21_V_per_m2": -20.1, "asymmetry": 0.92}, "Au": {"Vzz_1e21_V_per_m2": 16.0, "asymmetry": 0.48, "Vzz_axis": "at 90° to its shortest bond (to Au)", "isotope": "197Au", "quadrupole_coupling_size_MHz": 211, "highest_NQR_line_MHz": 110}, "Tl": {"Vzz_1e21_V_per_m2": 6.9, "asymmetry": 0.88}}}, "structure": {"cell": {"a": 12.134, "b": 7.23, "c": 8.923, "beta": 104.19}, "sites": [["Fr", "8f", 0.1439, 0.1344, 0.1312], ["Au", "8f", 0.1452, 0.3573, 0.4936], ["Tl", "4e", 0, 0.5923, 0.25]], "relaxed_in": "r²SCAN", "starting_structure": "a guess, made by putting other elements into another crystal's structure, with its cell estimated from like compounds, by learned potentials and a fit to DFT's volumes"}, "ground_state": {"method": "r²SCAN", "program": "dft", "energy_above_hull_meV_per_atom": 40, "magnetic_order": "none"}, "notes_on_the_results": {"notes": ["By Löwdin's projections in the DFT code, Au's d orbitals hold 9.85 electrons, and dxy + dx²−y² − (dxz + dyz)/2 − dz² is −0.04, with z along the axis of Vzz. These counts move charge from anions to cations, so they compare only between sites with like neighbours, and to about 0.03 electron. A positive imbalance makes Vzz more positive, but uneven p orbitals, which aren't counted, often outweigh it.", "The gradient at Au is less sure than the known error says. Those of linear gold(I) were 11 to 38% too small, and those of square-planar gold(III) up to 1.9 mm/s off, most of all where the measured one is near zero.", "At Fr and Tl, a coarser mesh of k-points may change the gradient by up to a quarter, or by 0.04 × 10²¹ V/m² where it is small.", "Where the asymmetry is near 1, Vzz's sign and axis say little."]}, "run_times": {"this_property": ["r²SCAN single point with electric field gradients (10 atoms, 1,152 k-points): 90 s on 16 vCPUs (Intel Xeon).", "r²SCAN single point with electric field gradients on a coarser k-mesh as a check (10 atoms, 540 k-points): 34 s on 16 vCPUs (Intel Xeon).", "r²SCAN single point (10 atoms, 240 k-points): 29 s on 16 vCPUs (Intel Xeon).", "Together these used 41 vCPU-minutes."]}}